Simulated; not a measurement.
{"formula": "BaSn2S3", "space_group": "Pm", "property": "spin–orbit splittings at the band edges", "method": {"name": "r²SCAN with spin–orbit coupling", "program": "dft", "known_error": "In our tests on 11 semiconductors with no atom heavier than tellurium, r²SCAN's split-off energies were typically 5% under the measured ones (in Carrier and Wei, arXiv:cond-mat/0403409), while its gaps are usually too narrow, and its spin splittings have had only one test against measurement (Sakano et al., arXiv:1205.3005)."}, "notes": ["The bands, and so the gap, were made self-consistent with spin–orbit coupling, with no atom moved.", "Coordinates of k are in the reciprocal axes of the conventional cell."], "caution": "The crystal's structure or ground state is in some doubt; see the notes after the results.", "structure": {"cell": {"a": 11.63, "b": 4.198, "c": 13.129, "beta": 90.43}, "sites": [["Ba", "1a", 0, 0, 0], ["Ba", "1a", -0.0002, 0, 0.6709], ["Ba", "1a", 0.0075, 0, 0.3323], ["Ba", "1a", 0.5071, 0, 0.4446], ["Sn", "1a", 0.5109, 0, 0.76], ["Sn", "1a", 0.4917, 0, 0.0986], ["Sn", "1b", 0.2387, 0.5, 0.6049], ["Sn", "1b", 0.2464, 0.5, 0.9254], ["Sn", "1b", 0.2487, 0.5, 0.254], ["Sn", "1b", 0.7201, 0.5, 0.8609], ["Sn", "1b", 0.7299, 0.5, 0.1899], ["Sn", "1b", 0.7385, 0.5, 0.5129], ["S", "1a", 0.2368, 0, 0.482], ["S", "1a", 0.2475, 0, 0.1278], ["S", "1a", 0.256, 0, 0.8001], ["S", "1a", 0.7211, 0, 0.6384], ["S", "1a", 0.7266, 0, 0.9836], ["S", "1a", 0.7379, 0, 0.3176], ["S", "1b", 0.4546, 0.5, 0.6308], ["S", "1b", 0.4553, 0.5, 0.9653], ["S", "1b", 0.4564, 0.5, 0.2767], ["S", "1b", 0.9365, 0.5, 0.8333], ["S", "1b", 0.9482, 0.5, 0.1666], ["S", "1b", 0.9497, 0.5, 0.5022]], "relaxed_in": "r²SCAN+rVV10", "starting_structure": "a calculated one from the Alexandria database"}, "values": {"r²SCAN_gap_without_the_coupling_eV": 1.0, "r²SCAN_gap_with_the_coupling_eV": 0.97, "valence_top_at": "near k = (0.01, 0.01, 0.49)", "conduction_bottom_at": "near k = (0.01, 0.01, 0.49)", "valence_spin_splitting_meV": 6, "valence_spin_splitting_coefficient_α_eV_Å": 0.29, "conduction_spin_splitting_meV": 21, "conduction_spin_splitting_coefficient_α_eV_Å": 0.5}, "ground_state": {"method": "r²SCAN+rVV10", "program": "dft", "energy_above_hull_meV_per_atom": 53, "magnetic_order": "none"}, "notes_on_the_results": {"notes": ["Without the coupling, neither edge is a threefold level that lies clear of the other bands, so no split-off energy is given.", "Spins at the valence edge: the band's two branches lie 5.8 meV apart. The edge lies 0.014 Å⁻¹ from the zone-boundary point k = (0, 0, 0.5), where time reversal makes them meet, and 1.3 meV higher than the band there. Near that point they part by 2αk, with a linear coefficient α of 0.29 eV Å roughly along [0 0 1], 0.19 along [0 1 0], and next to nothing at right angles to both. The edge's offset is partly in a direction with less splitting, and parts the levels only as 0.010 Å⁻¹ would at the largest α. The spins circle round the point at right angles to k, in Rashba's pattern. Their component along any one axis makes up at most 71% of their squared length, with each direction of k weighted by its splitting squared. Rashba's pattern makes up 92% of the spins' squared length, with the same weights.", "Spins at the conduction edge: the band's two branches lie 21 meV apart. The edge lies 0.023 Å⁻¹ from the zone-boundary point k = (0, 0, 0.5), where time reversal makes them meet, and 4.7 meV lower than the band there. Near that point they part by 2αk, with a linear coefficient α of 0.50 eV Å along [0 1 0], 0.30 roughly along [3 0 −2], and next to nothing at right angles to both. The spins turn the opposite way to k as k goes round the point, in Dresselhaus's pattern. Their component along any one axis makes up at most 71% of their squared length, with each direction of k weighted by its splitting squared. Rashba's pattern makes up 10% of the spins' squared length, with the same weights.", "The remaining notes are on the crystal's structure and ground state.", "The crystal lies 53 meV per atom above another structure of this formula, a measured one (COD 2106925) in space group P2_1/m.", "At its size, the gap in r²SCAN+rVV10 is typically 20 to 40% too narrow, by our tests, and can be under half the real one."]}, "run_times": {"this_property": ["r²SCAN single point (24 atoms, 20 k-points): 28 s on 4 vCPUs (AMD EPYC).", "r²SCAN single point (24 atoms, 72 k-points): 20 s on 16 vCPUs (AMD EPYC).", "r²SCAN single point with band energies, 2 runs (24 atoms, 48 k-points): 19 s (bands at 17 k-points) and 47 s (bands at 91 k-points) on 16 vCPUs (AMD EPYC).", "r²SCAN+SOC single point with band energies (24 atoms, 24 k-points, with a search for the band edges over many further k-points): 3.7 min on 16 vCPUs (Intel Xeon).", "Together these used 84 vCPU-minutes."]}}